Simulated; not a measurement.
{"formula": "Ba3Ag4Al7", "space_group": "C2/m", "property": "optical response and colour of a metal", "method": {"name": "r²SCAN", "program": "dft", "known_error": "In our tests on 21 metals, its reflectance near 633 nm missed the measured one by 4 percentage points in the median, but by 19 to 28 in copper, TiN and AuAl₂, and in an earlier test by 38 in VN."}, "notes": ["The spectrum is that of independent particles, without local fields or spin–orbit coupling. The free electrons' damping isn't calculated, but taken as 0.1 eV. The transitions between bands are smeared by 0.1 eV, and their lifetimes, which would smooth peaks and dips, are left out.", "A reflectance is a flat surface's at normal incidence, and the colour is that of its mirror reflection in daylight. They and ε are means over polarisations. The film is free-standing and has that mean ε, and the sunlight is AM1.5G. The sphere is far smaller than the wavelength, and a value for a range is a mean over photon energy.", "r²SCAN puts the filled d bands of Ag too high, so any transitions from them begin too low, in a true metal by some tenths of an eV.", "The lowest plasmon is taken as the first energy at which ε₁ rises through zero with an ε₂ under 2, or under 5 if that zero is sharp. The strongest peak of energy loss can lie far higher. Over 8 eV ε₁ often grazes zero, so the plasmon can be many eV wide, and another zero could have counted. Its energy hasn't been tested against measurement."], "caution": "The crystal's structure or ground state is in some doubt; see the notes after the results.", "structure": {"cell": {"a": 17.414, "b": 4.439, "c": 10.864, "beta": 124.62}, "sites": [["Ba", "2a", 0, 0, 0], ["Ba", "4i", 0.2914, 0, 0.3302], ["Ag", "4i", 0.1217, 0, 0.8295], ["Ag", "4i", 0.3721, 0, 0.7187], ["Al", "2c", 0, 0, 0.5], ["Al", "4i", 0.088, 0, 0.3691], ["Al", "4i", 0.3074, 0, 0.9972], ["Al", "4i", 0.5231, 0, 0.709]], "relaxed_in": "r²SCAN", "starting_structure": "a guess, made by putting other elements into a known structure and scaling its cell"}, "values": {"unscreened_plasma_energy_of_free_electrons_eV": 3.05, "least_unscreened_plasma_energy_over_polarisations_eV": 2.12, "polarisation_of_plasmon_and_onset": "in the direction in which the crystal conducts best", "lowest_plasmon_eV": 10.6, "interband_onset_eV": null, "reflectance_percent": {"450 nm": 58, "550 nm": 57, "633 nm": 57, "650 nm": 57}, "permittivity_at_633_nm": {"ε1": -2.8, "ε2": 20}, "interband_ε2": {"0.5 eV": 52, "0.75 eV": 40, "1 eV": 40, "1.25 eV": 32, "1.5 eV": 24, "2 eV": 20, "3 eV": 11, "5 eV": 3.7}, "plasmonic_quality_−ε1/ε2_at_633_nm": 0.14, "colour_CIELAB": {"L*": 80, "a*": 0, "b*": 0, "C*": 0}, "sunlight_absorbed_by_an_opaque_piece_percent": 39, "daylight_through_a_10_nm_film_percent": 24, "width_of_hyperbolic_range_eV": 0.0, "absorption_of_a_small_sphere_in_water_um2_per_um3": {"400 to 700 nm": 17, "700 to 1350 nm": 5.2}, "mean_interband_ε2_from_800_to_2500_nm": 37}, "ground_state": {"method": "r²SCAN", "program": "dft", "energy_above_hull_meV_per_atom": 96, "magnetic_order": "none"}, "notes_on_the_results": {"notes": ["The free electrons' plasma energy is 3.05 eV (4.1 along b, 2.6 at 26° from c and 2.1 at 61° from a). The plasmon is given for light polarised in the direction in which the crystal conducts best. With the transitions between bands, the lowest plasmon lies at 10.60 eV, where that polarisation's ε₁ rises through zero and ε₂, with the free electrons' part, is 0.81.", "For light polarised in the direction in which the crystal conducts best, the ε₂ of the transitions between bands is already over 1 at 0.3 eV, the lowest energy that is looked at, so no onset is given. A clear window, in which it stays under 1 just above the plasmon, is looked for only where the plasmon lies under 5 eV.", "At 633 nm, depending on the polarisation, the reflectance runs from 55 to 57%, a contrast of 2 points.", "The absorption of a small sphere of it in water has no strong, clear peak between 0.5 and 5 eV, but rises to 145 μm² per μm³ by 5 eV. The sphere's plasmon needs ε₁ near −3.5 and a small ε₂.", "From 0.38 eV to 1.24 eV, ε₁ is negative for one polarisation and positive for another. But to count as hyperbolic it has to be larger in size than ε₂ in both, and no such range is 0.05 eV wide. Within that stretch it comes nearest at 0.79 eV, where ε is −10 + 35i along b and 12 + 41i at 46° from a.", "The remaining notes are on the crystal's structure and ground state.", "The crystal's relaxation moved far from the starting structure.", "Started from a learned potential's guess instead, DFT relaxes the crystal into another form, with space group C2/m and 24.36 Å³ per atom, which is 10 meV per atom lower, and which the energy above the hull doesn't count."]}, "run_times": {"this_property": ["r²SCAN single point with independent-particle optics (14 atoms, 200 k-points, 100-point k-mesh for the optics, 176 bands, k·p interpolation between the k-points): 53 s on 16 vCPUs (AMD EPYC)."]}}